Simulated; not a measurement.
{"material": "amorphous SiO₂/largely crystalline HfO₂ with an oxide layer of Tl, at 10.9×10¹⁴ cations/cm²", "family": "thinner and thicker dipole layers between amorphous silica and largely crystalline hafnia", "design": {"dopant": "Tl", "codopant": null, "share": 50, "cations": 12}, "added_cations_1e14_per_cm2": {"Tl": 10.88}, "method": "Learned potentials made this structure. NEP89 quenched the two films, and PET-MAD relaxed them, and then, with every mass set to 25 u, melted the middle of the stack at 5000 K, held it at 3200 K for 4.5 ps, cooled it to 1400 K in 9 ps and then to 100 K, and relaxed it. r²SCAN at 500 eV (PAW, Γ point, dipole correction) then relaxed it for up to 12 steps, towards 0.12 eV/Å. Atoms tagged 0 stayed where the potentials put them, and those tagged 2 moved as one body. The undoped stacks' and crystalline oxides' values were calculated beforehand in the DFT code, with the same PAW files. A threshold shift is the vacuum step of a blank, which is the same stack with a layer of HfO₂, less this stack's. The blank's layer has as many cations as this one. What HSE06 adds to the blank is taken from a blank with eight. No cell was tested for whether bonds still join the silica to the hafnia.", "check_against_measurements": "At this dose the method failed its check. With La, Al and Y, mean shifts from the blank were 0.37 V off, where predicting no shift gives 0.29, though the three came out in the measured order. From the stack with no layer, which wasn't the check's zero, they were 0.20 V off. The measured values were interpolated or scaled from other doses, and the other elements and quantities are unchecked at this one. No measured shift was compared for Tl.", "limits": "There is no silicon channel, gate metal or fixed charge, and the layer was put at the interface by hand. The potentials have no explicit long-range electrostatics. PET-MAD's energies favour large dipoles more than r²SCAN's do, so it probably exaggerates differences between layers. The slab's free faces can set its gap. The melt's height is fixed by an assumed volume for each oxide, which the added thickness mostly repeats.", "note": "This is one small glass. Its step scatters from glass to glass by 0.6 to 1.2 V, depending on the layer, so only the mean of many is a prediction. A state's shares are as the DFT code divides it among the atoms, and another division would give other shares.", "zero_of_the_shifts": "The blank only adds HfO₂ to HfO₂, which should shift nothing, yet its vacuum step lies 0.41 ± 0.05 V from that of the stack with no layer, for an unknown cause. So the zero of these shifts is unsure by about that much, and those from the blank were mostly more negative than the measured ones.", "threshold_shift_of_all_cells_V": {"mean": -1.462, "standard_error": 0.076, "cells": 119, "mean_from_the_stack_with_no_layer": -1.042}, "r2SCAN": {"vacuum_step_hafnia_less_silica_eV": -1.204, "slab_gap_eV": 2.894, "highest_filled_state_shares": {"O": 0.52, "Si": 0.01, "Hf": 0.02, "Tl": 0.45}, "lowest_empty_state_shares": {"O": 0.3, "Si": 0.01, "Hf": 0.08, "Tl": 0.61}, "threshold_shift_V": -0.778, "largest_force_left_eV_per_angstrom": 0.044, "dopants": {"Tl": {"effective_coordination_number": 3.31, "oxygen_bond_angstrom": 2.584, "share_of_its_oxygens_on_Si": 0.68, "share_of_its_oxygens_on_Hf": 0.39}}, "Si_O_Si_bridges": 44, "oxygens_on_one_Si": 8, "O_O_bonds": 0}, "structure_from_the_learned_potentials": {"cell_angstrom": [10.5, 10.5, 30.0], "elements": "O O O O Si O Si O O O O O Si O O Si Si Si O Si Si O O O Si O Si O O Si O O O Si O O O O O Si Si O O Si O O O O O Si Si O O O O O O Si Si O Si O O O Si Si O O Si O O Si O O Hf Hf O O O O O O O O O Hf Hf O Hf O Hf Hf Hf Hf O O Hf O Hf O O O O O O O O Hf Hf O Hf Hf Hf O O O Hf O O O O O O Hf O Hf O O O O O O Hf Hf O O O Hf O O O O Hf Hf Tl Tl Tl Tl O Tl Tl Tl Tl Tl O O O Tl Tl Tl O O", "tags": "101100001101111010111001000011101101111100010001011101000000111001010010112112121122211212111222212212111212222211222221211211111212212111122212111111111111111111", "positions_angstrom": [[2.787, 8.279, 9.863], [8.443, 6.073, 7.663], [3.954, 9.08, 12.359], [6.35, 7.749, 12.641], [9.724, 2.888, 8.145], [2.887, 0.908, 7.849], [4.263, 3.494, 6.817], [10.034, 6.24, 5.653], [0.456, 8.928, 10.141], [2.976, 1.354, 12.421], [4.219, 4.968, 6.15], [9.114, 6.452, 10.239], [3.387, 1.856, 9.107], [5.209, 7.891, 10.252], [1.661, 6.871, 11.762], [7.697, 0.242, 5.674], [2.042, 2.543, 11.743], [8.454, 5.959, 6.03], [8.825, 3.492, 11.873], [2.871, 5.686, 11.898], [5.416, 8.672, 11.736], [3.634, 6.554, 8.012], [2.22, 6.694, 5.847], [0.594, 2.457, 12.481], [1.938, 1.7, 6.762], [7.77, 4.581, 5.44], [6.352, 8.117, 5.934], [4.83, 7.526, 5.79], [7.631, 4.315, 9.652], [6.033, 0.691, 10.465], [6.9, 2.009, 10.824], [3.028, 2.708, 6.061], [8.898, 8.857, 8.813], [8.807, 5.418, 9.115], [8.655, 2.882, 6.957], [9.13, 2.106, 9.487], [6.007, 10.231, 11.768], [3.789, 5.986, 13.158], [2.176, 2.197, 10.154], [9.71, 3.048, 13.205], [7.491, 9.409, 8.317], [9.236, 10.458, 5.231], [0.541, 7.594, 7.748], [1.688, 8.366, 11.052], [6.641, 9.567, 5.202], [3.904, 3.24, 8.409], [10.012, 4.357, 8.779], [6.708, 10.144, 9.478], [6.643, 8.289, 7.517], [3.898, 7.133, 9.55], [8.14, 3.002, 10.468], [1.6, 9.54, 12.212], [7.672, 0.173, 7.308], [9.439, 5.287, 17.054], [0.144, 10.117, 7.515], [0.609, 8.67, 5.347], [5.844, 3.1, 6.646], [0.024, 8.908, 8.596], [0.727, 7.261, 6.148], [7.322, 1.73, 5.122], [9.371, 5.482, 15.309], [2.44, 4.101, 11.974], [3.661, 5.809, 10.464], [1.306, 0.767, 5.59], [0.179, 10.134, 5.885], [2.929, 10.259, 12.914], [0.671, 2.4, 7.563], [9.99, 4.3, 14.278], [3.73, 6.478, 6.414], [7.495, 7.1, 5.388], [4.582, 1.131, 9.917], [7.357, 3.101, 6.028], [9.996, 5.23, 21.244], [5.197, 1.746, 21.097], [7.352, 7.024, 24.45], [1.299, 3.518, 20.702], [3.447, 8.957, 17.026], [8.5, 1.775, 24.878], [2.024, 5.405, 20.677], [8.826, 3.526, 23.065], [2.394, 3.334, 18.976], [10.104, 8.786, 21.19], [3.249, 5.271, 24.875], [0.852, 3.522, 22.872], [0.813, 8.774, 24.83], [1.199, 0.103, 20.756], [9.146, 1.766, 19.385], [8.501, 8.773, 24.878], [6.01, 3.648, 20.646], [6.1, 3.527, 22.865], [3.395, 8.815, 18.97], [3.659, 1.779, 19.101], [0.987, 7.051, 20.669], [7.352, 3.524, 24.451], [3.255, 8.778, 24.874], [6.059, 8.776, 24.819], [4.691, 8.777, 23.345], [3.555, 1.608, 17.09], [9.943, 8.775, 23.356], [3.254, 1.775, 24.874], [9.188, 8.644, 17.576], [3.571, 3.524, 23.057], [8.829, 1.996, 17.438], [7.866, 5.723, 14.866], [2.344, 0.13, 19.053], [3.576, 7.025, 23.065], [2.397, 1.778, 20.96], [4.691, 1.776, 23.344], [7.355, 0.023, 24.451], [0.81, 1.776, 24.833], [9.943, 1.776, 23.357], [2.105, 3.523, 24.455], [6.032, 10.337, 20.713], [10.286, 0.062, 19.252], [8.824, 7.028, 23.06], [6.054, 5.275, 24.822], [2.105, 7.024, 24.455], [6.102, 7.023, 22.863], [0.854, 7.027, 22.871], [4.885, 5.216, 21.263], [3.574, 0.027, 23.058], [1.572, 7.457, 18.501], [4.824, 8.785, 21.263], [2.109, 0.024, 24.456], [4.569, 7.166, 19.135], [5.769, 6.985, 20.672], [5.191, 3.237, 18.911], [10.299, 1.787, 21.186], [7.776, 0.322, 19.808], [0.807, 5.279, 24.823], [9.707, 6.897, 19.345], [8.497, 5.277, 24.874], [4.688, 5.274, 23.347], [10.431, 7.177, 17.377], [6.059, 1.777, 24.818], [2.149, 8.698, 20.745], [10.331, 3.544, 19.195], [8.946, 4.994, 19.621], [7.176, 8.45, 20.324], [8.827, 0.024, 23.065], [0.853, 0.024, 22.875], [6.102, 0.024, 22.865], [8.926, 9.028, 19.561], [9.939, 5.278, 23.35], [3.604, 5.214, 17.924], [6.884, 3.244, 16.687], [9.088, 7.212, 12.338], [3.56, 2.859, 15.071], [7.918, 3.207, 20.165], [6.088, 5.247, 12.323], [8.653, 0.179, 15.754], [6.25, 7.432, 15.115], [5.076, 10.44, 16.23], [9.192, 0.073, 12.075], [9.021, 1.827, 13.944], [3.013, 10.301, 14.492], [10.432, 6.743, 15.366], [0.653, 3.084, 16.873], [1.607, 10.438, 16.541], [2.69, 7.483, 14.87], [4.885, 10.372, 19.102], [7.049, 5.558, 19.899]]}, "structure_after_r2SCAN": {"cell_angstrom": [10.5, 10.5, 30.0], "elements": "O O O O Si O Si O O O O O Si O O Si Si Si O Si Si O O O Si O Si O O Si O O O Si O O O O O Si Si O O Si O O O O O Si Si O O O O O O Si Si O Si O O O Si Si O O Si O O Si O O Hf Hf O O O O O O O O O Hf Hf O Hf O Hf Hf Hf Hf O O Hf O Hf O O O O O O O O Hf Hf O Hf Hf Hf O O O Hf O O O O O O Hf O Hf O O O O O O Hf Hf O O O Hf O O O O Hf Hf Tl Tl Tl Tl O Tl Tl Tl Tl Tl O O O Tl Tl Tl O O", "tags": "101100001101111010111001000011101101111100010001011101000000111001010010112112121122211212111222212212111212222211222221211211111212212111122212111111111111111111", "positions_angstrom": [[2.752, 8.147, 9.914], [8.443, 6.073, 7.663], [3.892, 8.949, 12.363], [6.284, 7.648, 12.693], [9.724, 2.888, 8.145], [2.887, 0.908, 7.849], [4.263, 3.494, 6.817], [10.034, 6.24, 5.653], [0.456, 8.869, 10.128], [2.842, 1.126, 12.298], [4.219, 4.968, 6.15], [8.973, 6.397, 10.27], [3.368, 1.853, 9.097], [5.179, 7.769, 10.284], [1.546, 6.643, 11.67], [7.697, 0.242, 5.674], [1.941, 2.373, 11.689], [8.454, 5.959, 6.03], [8.724, 3.325, 11.809], [2.791, 5.5, 11.837], [5.362, 8.556, 11.768], [3.634, 6.554, 8.012], [2.22, 6.694, 5.847], [0.482, 2.218, 12.368], [1.938, 1.7, 6.762], [7.77, 4.581, 5.44], [6.352, 8.117, 5.934], [4.83, 7.526, 5.79], [7.605, 4.223, 9.569], [5.949, 0.6, 10.456], [6.834, 1.915, 10.739], [3.028, 2.708, 6.061], [8.897, 8.863, 8.818], [8.764, 5.377, 9.109], [8.655, 2.882, 6.957], [9.12, 2.046, 9.431], [5.93, 10.131, 11.754], [3.697, 5.849, 13.098], [2.116, 2.153, 10.088], [9.533, 2.618, 13.057], [7.491, 9.409, 8.317], [9.236, 10.458, 5.231], [0.541, 7.594, 7.748], [1.605, 8.171, 11.047], [6.641, 9.567, 5.202], [3.904, 3.24, 8.409], [10.012, 4.357, 8.779], [6.63, 10.069, 9.459], [6.643, 8.289, 7.517], [3.875, 7.029, 9.572], [8.078, 2.892, 10.382], [1.496, 9.258, 12.277], [7.672, 0.173, 7.308], [8.891, 4.639, 16.885], [0.144, 10.117, 7.515], [0.609, 8.67, 5.347], [5.844, 3.1, 6.646], [0.024, 8.908, 8.596], [0.727, 7.261, 6.148], [7.322, 1.73, 5.122], [8.877, 4.847, 15.172], [2.346, 3.927, 11.962], [3.609, 5.664, 10.423], [1.306, 0.767, 5.59], [0.179, 10.134, 5.885], [2.806, 10.067, 12.877], [0.671, 2.4, 7.563], [9.694, 3.714, 14.281], [3.73, 6.478, 6.414], [7.495, 7.1, 5.388], [4.514, 1.08, 9.922], [7.357, 3.101, 6.028], [9.415, 4.444, 20.923], [4.61, 0.988, 20.799], [6.753, 6.246, 24.149], [0.699, 2.771, 20.424], [3.011, 8.256, 16.783], [7.901, 0.996, 24.577], [1.443, 4.66, 20.387], [8.227, 2.747, 22.764], [1.849, 2.567, 18.753], [9.524, 8.051, 20.913], [2.651, 4.492, 24.574], [0.253, 2.743, 22.571], [0.214, 7.995, 24.529], [0.612, -0.668, 20.479], [8.591, 1.014, 19.069], [7.902, 7.994, 24.577], [5.481, 2.904, 20.351], [5.502, 2.748, 22.564], [2.86, 8.049, 18.753], [3.112, 1.025, 18.955], [0.411, 6.301, 20.41], [6.753, 2.746, 24.15], [2.657, 7.999, 24.573], [5.461, 7.997, 24.518], [4.093, 7.998, 23.044], [3.052, 0.818, 16.948], [9.345, 7.996, 23.055], [2.656, 0.996, 24.573], [8.553, 7.948, 17.317], [2.972, 2.746, 22.756], [8.292, 1.285, 17.108], [7.416, 5.057, 14.597], [1.806, -0.64, 18.823], [2.977, 6.246, 22.764], [1.794, 1.014, 20.734], [4.092, 0.998, 23.043], [6.756, -0.756, 24.15], [0.212, 0.997, 24.532], [9.344, 0.997, 23.056], [1.506, 2.744, 24.154], [5.484, 9.56, 20.437], [9.729, -0.693, 18.948], [8.225, 6.249, 22.759], [5.456, 4.497, 24.521], [1.506, 6.246, 24.154], [5.503, 6.244, 22.562], [0.255, 6.249, 22.57], [4.325, 4.452, 20.961], [2.976, -0.751, 22.757], [1.051, 6.791, 18.248], [4.23, 8.01, 20.946], [1.511, -0.755, 24.155], [4.045, 6.4, 18.828], [5.218, 6.211, 20.376], [4.635, 2.492, 18.644], [9.693, 1.02, 20.89], [7.208, -0.411, 19.521], [0.208, 4.5, 24.522], [9.164, 6.192, 19.096], [7.899, 4.499, 24.573], [4.09, 4.495, 23.046], [9.887, 6.554, 17.174], [5.46, 0.999, 24.517], [1.579, 7.936, 20.513], [9.781, 2.777, 18.889], [8.401, 4.254, 19.251], [6.606, 7.713, 20.088], [8.229, -0.754, 22.764], [0.255, -0.755, 22.574], [5.504, -0.755, 22.564], [8.335, 8.307, 19.298], [9.34, 4.499, 23.049], [2.994, 4.459, 17.677], [6.242, 2.368, 16.435], [8.934, 6.986, 12.46], [3.118, 2.212, 15.057], [7.366, 2.47, 19.806], [6.036, 5.062, 12.126], [8.288, -0.525, 15.406], [5.812, 6.813, 15.056], [4.72, 9.779, 16.199], [8.942, -0.358, 11.845], [8.849, 1.3, 13.606], [2.84, 10.204, 14.452], [9.882, 6.148, 15.206], [0.141, 2.287, 16.581], [1.213, 9.775, 16.297], [2.177, 6.923, 14.746], [4.352, 9.614, 18.842], [6.511, 4.807, 19.616]]}, "run_times": ["melt and quench of 2 cells with the learned potential PET-MAD, 64 runs (162 atoms): 2,665 to 5,609 s each on 4 vCPUs (AMD EPYC, Intel Xeon).", "r²SCAN relaxation, 119 runs (162 atoms): 107 to 829 s each on 16 vCPUs (AMD EPYC, Intel Xeon).", "HSE06 single point, 4 runs (162 atoms): 426 to 900 s each on 16 vCPUs (AMD EPYC, Intel Xeon)."]}